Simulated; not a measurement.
{"formula": "Na2Hf(PO4)2", "space_group": "P-3", "property": "relaxed structure and formation energy", "method": {"name": "r²SCAN", "program": "dft", "known_error": "On oxides and halides in our tests, it missed measured formation enthalpies by 0.07 eV per atom and volumes by 1% on average. Its competing phases and elements may have used any of our builds. Put on one zero, their energies agreed within 0.13 meV per atom in nine of ten, but about one magnetic run in fifty ended in another state."}, "notes": ["A learned potential took the relaxation's first steps, and DFT finished it. No distortion of lower symmetry was looked for, except any that an order of spins or orbitals brings, so the crystal may be unstable against one.", "The values with spin–orbit coupling rest on a further run, with no atom moved. All the others leave it out.", "The hull is built from a list of measured and predicted phases of these elements, in the same method. Most of those were relaxed by a learned potential and then loosely by DFT, which in a few left the potential's cell as it was.", "In our tests the cohesive energies of 22 transition metals missed by 0.4 eV per atom on average, and a compound carries its elements' errors in proportion.", "A label such as O1 counts that element's sites, in the structure's order.", "The formation energy is relative to bcc Na, hcp Hf, black P (measured enthalpies usually start from red P or else from white P, which lies higher) and O₂ molecules.", "Our list of phases has no other structure of this formula, so none was compared.", "The gap in r²SCAN is typically 20 to 30% too narrow, by our tests."], "structure": {"cell": {"a": 4.985, "c": 8.376}, "sites": [["Na", "2d", "1/3", "2/3", 0.3464], ["Hf", "1a", 0, 0, 0], ["P", "2d", "1/3", "2/3", 0.7888], ["O", "2d", "1/3", "2/3", 0.61], ["O", "6g", 0.059, 0.3608, 0.8537]], "relaxed_in": "r²SCAN", "before_relaxation": {"source": "a calculated one, made by putting other elements into a structure from the Materials Project or the Crystallography Open Database and relaxing it with the learned potential PET-OMat", "space_group": "P-3", "cell": {"a": 5.073, "c": 8.404}, "sites": [["Na", "2d", "1/3", "2/3", 0.3441], ["Hf", "1a", 0, 0, 0], ["P", "2d", "1/3", "2/3", 0.7889], ["O", "2d", "1/3", "2/3", 0.6092], ["O", "6g", 0.0679, 0.3591, 0.8541]]}}, "values": {"formation_energy_eV_per_atom": -2.781, "energy_above_hull_meV_per_atom": 12, "cohesive_energy_eV_per_atom": 5.7, "band_gap_eV": 5.83, "gap_is_direct": true, "least_direct_gap_eV": 5.83, "density_g_per_cm3": 3.82, "volume_Å3_per_atom": 13.87, "magnetic_order": "none", "formation_energy_with_spin_orbit_eV_per_atom": -2.78, "band_gap_with_spin_orbit_eV": 5.81, "least_direct_gap_with_spin_orbit_eV": 5.81, "dimensions_of_bonding": 3, "is_polar": false, "nearest_neighbours_Å": {"P–O": 1.5, "Hf–O": 2.07, "Na–O": 2.21}, "neighbours": {"Na": "7 O (1 at 2.21, 3 at 2.53 and 3 at 2.90 Å)", "Hf": "6 O at 2.07 Å [HfO₆ octahedron]", "P": "4 O (1 at 1.50 and 3 at 1.55 Å)", "O1": "1 P at 1.50 Å and 4 Na (1 at 2.21 and 3 at 2.90 Å)", "O2": "1 P at 1.55 Å, 1 Hf at 2.07 Å (P–O–Hf 137°) and 1 Na at 2.53 Å"}, "shortest_distances_of_other_pairs_Å": {"Na–P": 3.09, "Na–Na": 3.86}, "lowest_mixture_of_other_formulas": [{"formula": "NaHf2(PO4)3", "space_group": "R-3c", "share_of_atoms": 0.554, "formation_energy_eV_per_atom": -2.977, "structure_is_from": "the Materials Project"}, {"formula": "Na4P2O7", "space_group": "P2_12_12_1", "share_of_atoms": 0.4, "formation_energy_eV_per_atom": -2.422, "structure_is_from": "the Materials Project"}, {"formula": "HfO2", "space_group": "P2_1/c", "share_of_atoms": 0.046, "formation_energy_eV_per_atom": -3.802, "structure_is_from": "the Materials Project"}], "energy_above_that_mixture_meV_per_atom": 12}, "notes_on_the_results": {"notes": ["Through its 7 O, Na shares edges with 3 Na and 3 P, and corners with 6 Na, 3 Hf and 1 P. Through its 6 O, Hf shares corners with 6 Na and 6 P. Through its 4 O, P shares edges with 3 Na, and corners with 1 Na and 3 Hf.", "No moments survive from a start with parallel spins.", "The band gap is direct, at Γ. The valence bands are as high at a point near k = (0.16, −0.04, 0.13), to within 0.01 eV. Here k is in the reciprocal axes of the conventional cell."]}, "run_times": {"relaxation_and_ground_state": ["The learned potential PET-MAD, first guess at the structure, which DFT may not use (13 atoms): 20 s on 4 vCPUs (AMD EPYC).", "r²SCAN single point, 3 runs (13 atoms): from 3 s (36 k-points) to 8 s (243 k-points) on 4 vCPUs (AMD EPYC), summing to 17 s.", "r²SCAN relaxation (13 atoms, 75 k-points, 6 steps): 7 s on 4 vCPUs (AMD EPYC).", "r²SCAN single point with band energies (13 atoms, 75 k-points, bands at 95 k-points): 9 s on 16 vCPUs (Intel Xeon).", "r²SCAN single point with band energies (13 atoms, 75 k-points, bands at 55 k-points): 13 s on 4 vCPUs (Intel Xeon).", "r²SCAN+SOC single point with band energies (13 atoms, 36 k-points, bands at 8 k-points): 4 s on 16 vCPUs (Intel Xeon).", "Together these used 7.3 vCPU-minutes."]}}